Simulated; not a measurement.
{"series": "NiCp2* + H* → Ni(Cp)* + CpH* (CpH is cyclopentadiene, C5H6) (Cp is cyclopentadienyl, C5H5), on the clean faces of conductors", "what_changes": "the face", "about": "These values are gathered from the members' own records, and the series may have further members that aren't given here. A pair of members is compared in the methods that have both. The methods disagree on it if two put it in opposite orders, each by more than any stated margin, and it's otherwise too close to tell if one is within that margin. Signs are counted likewise. A percentage is null where the mean size is within the margin. Agreement between methods doesn't show that they're right.", "quantities": [{"quantity": "the reaction's energy, in eV", "methods_and_checks": ["Plane-wave PAW DFT. rev-vdW-DF2 made the structures and vibrations, from starts that learned potentials proposed, and r²SCAN+rVV10, optB88-vdW and RPBE are single points on those structures. optB88-vdW is close kin to rev-vdW-DF2, so their agreement shows little, and RPBE has no dispersion, so it binds large fragments too weakly. A star marks what is adsorbed. Each fragment is alone in its cell on a clean face, where a film that grows is crowded and rough. Energies are electronic, with no zero-point energy unless they say so. Against 9 binding energies of H, O and small molecules on Ru, Rh and Ir, derived from measurements, the mean absolute error was 0.33 eV (29% of the mean size) in rev-vdW-DF2, 0.49 (43%) in r²SCAN+rVV10, 0.33 (29%) in optB88-vdW and 0.29 (25%) in RPBE. In rev-vdW-DF2, all of them were too strong. RPBE's error is mostly that of NH₃ and two alkanes, which it binds too weakly or not at all. In rev-vdW-DF2, 7 differences between them of over 0.2 eV (0.61 on average) were 25% off, and 100% had the right sign. So rev-vdW-DF2 missed our pass mark (0.2 eV and 25%, with differences under 50% off and 85% right in sign). Trends between faces are barely tested. No measured case had a halogen, a precursor or a large ligand, or was on Mo or a compound. In all 26 whole reactions that were checked against tabulated enthalpies (of metal halides, carbonyls and RuO₄), all four methods put the way from the gaseous precursor to the film too far uphill, by a mean 1.6 to 1.9 eV a molecule (47% to 57% of the mean size). Their spread doesn't show this error, and how it's shared among the steps is unknown."], "members": [{"member": "Ni(111)", "note": "NiCp2* is taken as it lands from the gas, with no full bond from its Ni to the slab. A form with one may be much lower, and may be the one in which it lands on another face.", "rev-vdW-DF2": -1.16, "r²SCAN+rVV10": -1.06, "optB88-vdW": -1.27}, {"member": "NiSi(010)", "note": "NiCp2* is taken as it lands from the gas, with no full bond from its Ni to the slab. A form with one may be much lower, and may be the one in which it lands on another face. ", "rev-vdW-DF2": -2.67, "r²SCAN+rVV10": -2.89, "optB88-vdW": -2.47}, {"member": "NiSi(111)", "note": "NiCp2* is taken as it lands from the gas, with no full bond from its Ni to the slab. A form with one may be much lower, and may be the one in which it lands on another face.", "rev-vdW-DF2": -2.31, "r²SCAN+rVV10": -2.48, "optB88-vdW": -2.2}, {"member": "NiSi₂(111)", "note": "NiCp2* is taken as it lands from the gas, with no full bond from its Ni to the slab. A form with one may be much lower, and may be the one in which it lands on another face.", "rev-vdW-DF2": -2.23, "r²SCAN+rVV10": -2.25, "optB88-vdW": -2.19}, {"member": "Ni₂Al₃(10-11)", "note": "NiCp2* is taken as it lands from the gas, with no full bond from its Ni to the slab. A form with one may be much lower, and may be the one in which it lands on another face.", "rev-vdW-DF2": -3.02, "r²SCAN+rVV10": -3.24, "optB88-vdW": -2.99}, {"member": "δ-Ni₂Si(100)", "note": "NiCp2* is taken as it lands from the gas, with no full bond from its Ni to the slab. A form with one may be much lower, and may be the one in which it lands on another face.", "rev-vdW-DF2": -2.84, "r²SCAN+rVV10": -2.92, "optB88-vdW": -2.81}]}, {"quantity": "the barrier, as the rise from the reactants to the highest of them, the top and the products, in eV"}]}